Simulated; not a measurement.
{"formula": "ScCrMn", "space_group": "Amm2", "property": "electric field gradients and quadrupole couplings", "method": {"name": "r²SCAN", "program": "dft", "known_error": "In our tests on 74 crystals, none a known magnet or with a U, 83 quadrupole couplings lay typically 10% from the measured ones, but small ones can be far off, and in four salts with nearly degenerate d orbitals Fe's Mössbauer splittings were mostly 1.6 to 3 times too large."}, "notes": ["The gradients are for atoms at rest. Vzz is the tensor's principal value of largest size. A coupling is the size of eQVzz/h, for the isotope's tabulated quadrupole moment Q (Stone, IAEA, INDC(NDS)-0833, 2021). A site's number counts its element's sites in the structure's order.", "The remaining notes are on the crystal's structure and ground state.", "r²SCAN puts the magnetic metals Cr, Fe and Co too low in energy beside many of their compounds, so one that has been made can seem unstable, most of all where that element is among its competing phases.", "r²SCAN can give a metal moments that are too large, or that the real one lacks, and can choose the wrong order.", "r²SCAN's large moments on Cr or Mn made several metals' volumes over 5% too large in our tests."], "caution": "Some of these results are doubtful; see the notes after them.", "structure": {"cell": {"a": 8.544, "b": 5.302, "c": 9.301}, "sites": [["Sc", "4c", 0.1845, 0, 0], ["Sc", "4c", 0.3106, 0, 0.3263], ["Cr", "4c", 0.2525, 0, 0.6609], ["Cr", "4d", 0, 0.2348, 0.2511], ["Mn", "2a", 0, 0, 0.4985], ["Mn", "2b", 0.5, 0, 0.8269], ["Mn", "4e", 0.5, 0.2401, 0.0738]], "relaxed_in": "r²SCAN", "starting_structure": "a calculated one from the Materials Project"}, "values": {"sites": {"Sc1": {"Vzz_1e21_V_per_m2": 0.89, "asymmetry": 0.29, "Vzz_axis": "at 74° to its shortest bond (to Mn)", "isotope": "45Sc", "quadrupole_coupling_size_MHz": 4.75, "highest_NQR_line_MHz": 1.01}, "Sc2": {"Vzz_1e21_V_per_m2": -0.91, "asymmetry": 0.99, "isotope": "45Sc", "quadrupole_coupling_size_MHz": 4.82, "highest_NQR_line_MHz": 0.924}, "Cr1": {"Vzz_1e21_V_per_m2": -2.54, "asymmetry": 0.28, "isotope": "53Cr", "quadrupole_coupling_size_MHz": 9.21, "highest_NQR_line_MHz": 4.67}, "Cr2": {"Vzz_1e21_V_per_m2": 2.29, "asymmetry": 0.13, "isotope": "53Cr", "quadrupole_coupling_size_MHz": 8.31, "highest_NQR_line_MHz": 4.17}, "Mn1": {"Vzz_1e21_V_per_m2": -2.59, "asymmetry": 0.4, "isotope": "55Mn", "quadrupole_coupling_size_MHz": 20.6, "highest_NQR_line_MHz": 6.01}, "Mn2": {"Vzz_1e21_V_per_m2": 2.95, "asymmetry": 0.42, "isotope": "55Mn", "quadrupole_coupling_size_MHz": 23.6, "highest_NQR_line_MHz": 6.84}, "Mn3": {"Vzz_1e21_V_per_m2": 3.01, "asymmetry": 0.02, "isotope": "55Mn", "quadrupole_coupling_size_MHz": 24.0, "highest_NQR_line_MHz": 7.2}}}, "ground_state": {"method": "r²SCAN", "program": "dft", "energy_above_hull_meV_per_atom": 44, "magnetic_order": "antiferromagnetic"}, "notes_on_the_results": {"notes": ["At Cr1, Cr2, Mn1, Mn2 and Mn3, a coarser mesh of k-points may change the gradient by up to a quarter, or by 0.04 × 10²¹ V/m² where it is small.", "The gradients are those of the magnetic state, whose order, uneven filling of the orbitals or slight distortion can give a site a gradient or an asymmetry that the structure's symmetry forbids. Where it makes a site's atoms differ, the largest is given. Vzz runs from −1.48 to +2.29 at Cr2. An NQR line leaves out the hyperfine field of that order, which would split it.", "Where the asymmetry is near 1, Vzz's sign and axis say little.", "The remaining notes are on the crystal's structure and ground state.", "In its magnetic order, a distortion strains the crystal by up to 1.1% and shifts atoms by up to 0.08 Å, which is averaged out in the structure that is given."]}, "run_times": {"this_property": ["r²SCAN single point with electric field gradients, 2 runs (24 atoms, spin-polarised): 3.6 min (224 k-points) and 8.0 min (450 k-points) on 16 vCPUs (Intel Xeon)."]}}